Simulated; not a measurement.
{"formula": "TaMnFe2C", "space_group": "P4/mmm", "property": "relaxed structure and formation energy", "method": {"name": "r²SCAN", "program": "dft", "known_error": "On magnetic metals in our tests, it missed measured formation enthalpies by 0.08 eV per atom and volumes by 2% on average. Its competing phases and elements may have used any of our builds. Put on one zero, their energies agreed within 0.13 meV per atom in nine of ten, but about one magnetic run in fifty ended in another state."}, "notes": ["A learned potential took the relaxation's first steps, and DFT finished it. No distortion of lower symmetry was looked for, except any that an order of spins or orbitals brings, so the crystal may be unstable against one.", "The values with spin–orbit coupling rest on a further run, with no atom moved and the spins started along c. All the others leave it out.", "The hull is built from a list of measured and predicted phases of these elements, in the same method. Most of those were relaxed by a learned potential and then loosely by DFT, which in a few left the potential's cell as it was.", "In our tests the cohesive energies of 22 transition metals missed by 0.4 eV per atom on average, and a compound carries its elements' errors in proportion.", "The states at the Fermi level are averaged over about 0.1 eV.", "Our list of phases has no other structure of this formula, so none was compared.", "r²SCAN puts the magnetic metals Cr, Fe and Co too low in energy beside many of their compounds, so one that has been made can seem unstable, most of all where that element is among its competing phases. In our tests, the formation energies of CoSb, Co₂P, Zr₂Co, HfCo₂, FeGe, FeSi and Cr₃Si lay about 0.1 to 0.2 eV per atom above measured ones, but those of Pt's alloys with Cr or Fe (CrPt₃, FePt, FePt₃ and Fe₃Pt) lay about as far below.", "r²SCAN can give a metal moments that are too large, or that the real one lacks, and can choose the wrong order."], "values": {"formation_energy_eV_per_atom": 0.05, "energy_above_hull_meV_per_atom": 326, "cohesive_energy_eV_per_atom": 5.58, "band_gap_eV": 0.0, "states_at_fermi_level_per_eV_per_atom": 0.4, "unenhanced_sommerfeld_coefficient_mJ_per_K2_per_mol_of_atoms": 0.95, "density_g_per_cm3": 10.67, "volume_Å3_per_atom": 11.2, "magnetic_order": "antiferromagnetic", "kind_of_order_is_decided_in_this_method": true, "net_moment_μB_per_formula_unit": 0.0, "formation_energy_with_spin_orbit_eV_per_atom": 0.049, "band_gap_with_spin_orbit_eV": 0.0, "states_at_fermi_level_with_spin_orbit_per_eV_per_atom": 0.41, "dimensions_of_bonding": 3, "is_polar": false, "nearest_neighbours_Å": {"Fe–C": 1.91, "Mn–C": 1.92, "Ta–Mn": 2.7}, "neighbours": {"Ta": "4 Mn at 2.70 Å and 8 Fe at 2.71 Å [cuboctahedron]", "Mn": "2 C at 1.92 Å (180° apart), 4 Ta at 2.70 Å and 8 Fe at 2.71 Å", "Fe": "2 C at 1.91 Å (180° apart), 4 Fe at 2.70 Å, 4 Ta at 2.71 Å and 4 Mn at 2.71 Å", "C": "4 Fe at 1.91 Å and 2 Mn at 1.92 Å [CFe₄Mn₂ octahedron]"}, "shortest_distances_of_other_pairs_Å": {"Ta–Ta": 3.82, "Mn–Mn": 3.82}, "lowest_mixture_of_other_formulas": [{"formula": "Fe", "share_of_atoms": 0.4}, {"formula": "Ta6C5", "space_group": "P3_112", "share_of_atoms": 0.367, "formation_energy_eV_per_atom": -0.718, "structure_is_by_analogy": true}, {"formula": "Mn4C", "space_group": "Pm-3m", "share_of_atoms": 0.167, "formation_energy_eV_per_atom": -0.076, "structure_is_from": "our own calculations"}, {"formula": "Mn", "share_of_atoms": 0.067}], "energy_above_that_mixture_meV_per_atom": 326}, "structure": {"cell": {"a": 3.818, "c": 3.841}, "sites": [["Ta", "1a", 0, 0, 0], ["Mn", "1c", 0.5, 0.5, 0], ["Fe", "2e", 0, 0.5, 0.5], ["C", "1d", 0.5, 0.5, 0.5]], "relaxed_in": "r²SCAN", "before_relaxation": {"source": "a calculated one from the Alexandria database", "space_group": "P4/mmm", "cell": {"a": 3.767, "c": 3.846}, "sites": [["Ta", "1a", 0, 0, 0], ["Mn", "1c", 0.5, 0.5, 0], ["Fe", "2e", 0, 0.5, 0.5], ["C", "1d", 0.5, 0.5, 0.5]]}}, "notes_on_the_results": {"notes": ["The formation energy is relative to bcc Ta, antiferromagnetic δ-Mn (lower in r²SCAN than its usual form), ferromagnetic bcc Fe and graphite."]}, "run_times": {"relaxation_and_ground_state": ["The learned potential PET-OMat, first guess at the structure, which DFT may not use (5 atoms): 12 s on 4 vCPUs (AMD EPYC).", "r²SCAN single point, 31 runs: from 5 s (5 atoms, 588 k-points, light settings) to 25 s (10 atoms, 784 k-points, spin-polarised) on 4 vCPUs (AMD EPYC), summing to 6.3 min.", "r²SCAN single point (10 atoms, 300 k-points, spin-polarised, light settings): 8 s on 16 vCPUs (AMD EPYC).", "r²SCAN relaxation, 2 runs (5 atoms, spin-polarised): 16 s (640 k-points, 7 steps) and 23 s (686 k-points, 4 steps) on 4 vCPUs (AMD EPYC).", "r²SCAN relaxation, 4 runs (spin-polarised): from 10 s (5 atoms, 588 k-points, 6 steps) to 22 s (5 atoms, 686 k-points, 10 steps) on 16 vCPUs (AMD EPYC), summing to 67 s.", "r²SCAN single point, 4 runs (5 atoms, spin-polarised): from 14 s (500 k-points, light settings) to 75 s (588 k-points, light settings) on 4 vCPUs (AMD EPYC), summing to 2.4 min.", "r²SCAN single point with band energies (10 atoms, 784 k-points, bands at 175 k-points, spin-polarised): 23 s on 16 vCPUs (AMD EPYC).", "r²SCAN single point with density of states (10 atoms, 216 k-points, 1,728-point k-mesh for the density of states, spin-polarised): 14 s on 16 vCPUs (AMD EPYC).", "r²SCAN+SOC single point with density of states (10 atoms, 216 k-points, 1,728-point k-mesh for the density of states): 33 s on 16 vCPUs (AMD EPYC).", "Together these used 77 vCPU-minutes."]}}